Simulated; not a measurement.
{"formula": "Ni(UO2)2(PO4)2·12H2O", "space_group": "P-1", "property": "refractive index and optical absorption", "method": {"name": "r²SCAN+U+rVV10 by independent particles, moved to HSE06's gap, without excitons, local fields, phonons or spin–orbit coupling", "program": "dft", "known_error": "We have no test on magnets, and in our tests on 54 other crystals with direct gaps over 1.2 eV, it missed the refractive index measured below the gap by 3% on average."}, "notes": ["Spin–orbit coupling, which is left out, narrows the band gap by an estimated 0.15 eV, and may move the onsets by as much.", "The onsets share the error of HSE06's gap. In our tests on 44 magnetic insulators of 3d metals, HSE06 missed the measured gap, mostly an edge of absorption, by 0.7 eV on average, and was usually too wide.", "Coordinates of k are in the reciprocal axes of the conventional cell.", "The remaining notes are on the crystal's structure and ground state.", "In our tests on oxides of divalent Mn or Ni, the gap in r²SCAN with a U was mostly too narrow, by up to 1.8 eV.", "With spin–orbit coupling a gap in r²SCAN+U+rVV10 is usually too narrow, so it needn't be nearer the real one than the gap without.", "r²SCAN+U+rVV10 can choose the wrong magnetic order, or give one to a crystal that really has none."], "caution": "The crystal's structure or ground state is in some doubt; see the notes after the results.", "values": {"refractive_index_at_long_wavelengths": 1.59, "electronic_permittivity": 2.52, "refractive_index_at_589_nm": 1.61, "refractive_index_at_589_nm_by_polarisation": {"at 18° from b": 1.57, "at 17° from a": 1.58, "nearly perpendicular to the ab plane": 1.66}, "birefringence_at_long_wavelengths": 0.085, "birefringence_at_589_nm": 0.082, "abbe_number": 49, "onset_of_direct_absorption_at_1_per_μm_eV": 4.94, "onset_above_band_gap_eV": 0.71, "onset_of_direct_absorption_at_10_per_μm_eV": 5.16, "direct_absorption_at_589_nm_per_μm": 0, "efficiency_of_an_ideal_solar_cell_0.5_μm_thick_by_direct_absorption_percent": 0.0}, "structure": {"cell": {"a": 6.91, "b": 6.913, "c": 10.953, "alpha": 81.81, "beta": 82.85, "gamma": 88.71}, "sites": [["Ni", "1a", 0, 0, 0], ["U", "2i", 0.2688, 0.7685, 0.4263], ["H", "2i", 0.0806, 0.5327, 0.8055], ["H", "2i", 0.105, 0.0644, 0.7436], ["H", "2i", 0.1037, 0.4311, 0.2671], ["H", "2i", 0.1358, 0.6515, 0.0896], ["H", "2i", 0.1474, 0.275, 0.0952], ["H", "2i", 0.2588, 0.9301, 0.8136], ["H", "2i", 0.2692, 0.8186, 0.0991], ["H", "2i", 0.2566, 0.2727, 0.96], ["H", "2i", 0.3461, 0.3767, 0.7514], ["H", "2i", 0.3844, 0.5565, 0.819], ["H", "2i", 0.4465, 0.1764, 0.274], ["H", "2i", 0.4386, 0.1874, 0.1322], ["P", "2i", 0.2461, 0.2558, 0.5023], ["O", "2i", 0.058, 0.1885, 0.5871], ["O", "2i", 0.0617, 0.4423, 0.1846], ["O", "2i", 0.1464, 0.0182, 0.8244], ["O", "2i", 0.1894, 0.7744, 0.0413], ["O", "2i", 0.2115, 0.187, 0.0382], ["O", "2i", 0.2326, 0.7301, 0.592], ["O", "2i", 0.2111, 0.4446, 0.4149], ["O", "2i", 0.315, 0.0968, 0.4211], ["O", "2i", 0.3093, 0.8141, 0.2598], ["O", "2i", 0.3064, 0.4366, 0.8257], ["O", "2i", 0.4027, 0.2896, 0.5851], ["O", "2i", 0.4774, 0.7859, 0.8071]], "relaxed_in": "r²SCAN+U+rVV10 (U = 2.4 eV on Ni)", "starting_structure": "a measured one from the Crystallography Open Database"}, "ground_state": {"method": "r²SCAN+U+rVV10", "program": "dft", "energy_above_hull_meV_per_atom": 0, "magnetic_order": "ferromagnetic", "kind_of_order_is_decided_in_this_method": false}, "notes_on_the_results": {"notes": ["Every transition is moved up by 1.85 eV, which makes the least direct gap 4.23 eV, as in HSE06. That is also its band gap.", "The transition across r²SCAN+U+rVV10's least direct gap, at the zone-boundary point k = (0, 0, 0.5), is forbidden or nearly so: its Kane energy 2|p|²/m is under 0.01 eV. No transition at that point up to 3.0 eV higher has a mean Kane energy of 1 eV.", "Direct absorption that is under 1 per μm, but can still matter in a thick piece, begins at the least direct gap of 4.23 eV.", "Some polarisation reaches 1 per μm at 4.72 eV, and at 5.12 eV all of them do, a spread of 0.39 eV. The first polarisation lies at 37° from a and the last perpendicular to the ab plane, 65° apart. In between, the strongest absorption falls back to 0.84 per μm, at 4.88 eV.", "Up to 11 eV, the mean ε₂, smoothed by 0.1 eV, has peaks of 1.1 at 5.6 eV, 0.63 at 7.6 eV and 1.6 at 9.3 eV.", "In a magnet one shift for all transitions is crude, and those within an ion's own shell, which colour many such crystals, are missing. Local fields would lower the index and the absorption most for light polarised perpendicular to its layers. In our tests on four layered semiconductors, that index less the one within the layers was 0.2 to 0.6 too high, so a large birefringence may be half the real one, and a small one many times too small or of the wrong sign. If p, d or f levels of uranium form a band edge, spin–orbit coupling mixes them, which can brighten a weak or forbidden transition, though not one that parity forbids, and can shrink the spread between polarisations. r²SCAN+U+rVV10 misplaces the f levels of uranium, so the transitions from or to them are unreliable.", "A uranyl group also absorbs light from about 2.5 eV (Skrodzki et al., 2018, Sci. Rep. 8, 11629), by an excitation within the group, which a band gap leaves out.", "The remaining notes are on the crystal's structure and ground state.", "The magnetic order is undecided, since the lowest states are too close to rank with confidence."]}, "run_times": {"this_property": ["HSE06 single point with band energies (53 atoms, 18 k-points, bands at 6 k-points, spin-polarised): 8.3 min on 32 vCPUs (AMD EPYC).", "r²SCAN+U+rVV10 single point with independent-particle optics, 2 runs (53 atoms, 90 k-points, spin-polarised): 3.2 min (1 k-point for the optics, 98 empty bands) and 93 min (155 empty bands, k·p interpolation between the k-points) on 16 vCPUs (AMD EPYC).", "Together these used 30 vCPU-hours."]}}